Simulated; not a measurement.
{"formula": "Pb2HgS3", "space_group": "C2/m", "property": "orbital make-up of the electronic states", "method": {"name": "r²SCAN+rVV10, with Löwdin's projections of the states", "program": "our DFT code", "known_error": "In our tests on 61 crystals, our DFT code and VASP agreed within 0.05 eV on a centre and 1 point on a share nine times in ten, but another choice of orbitals often changes a share by 10 to 60% of itself, and typically moves a centre by 0.1 eV, or by 0.3 for an early metal's d and 0.7 for a metal's p."}, "notes": ["Our DFT code projects the states on free atoms' orbitals, made orthogonal by Löwdin's method, and our own script averages over energy, so counts and shares are approximate.", "A shell's centre is the mean energy of the middle 80% of its filled states, over all its element's atoms, and its marks are the means around their 10% and 90% points. Its count includes its share of the bonds, so a formally empty shell has one too.", "Energies are from the valence-band top, and states are counted down to −17 eV. A shell may have gaps between its marks, so its centre is a mean and needn't be a level. Weight in a distant band can pull a mark far out, and the centre too.", "The shares of the highest filled and the lowest empty state are means over any states that are degenerate with them. Those within 0.3 eV can differ, since a flatter band nearby can outweigh that state.", "These states are calculated without spin–orbit coupling, which would split Hg 5d and Pb 6p.", "The remaining notes are on the crystal's structure and ground state.", "Without spin–orbit coupling, the gap in r²SCAN+rVV10 of a compound of Pb, Bi or Po can be far wider than the real one, as it is in PbTe and Bi₂Te₃."], "caution": "Some of these results are doubtful; see the notes after them.", "structure": {"cell": {"a": 12.485, "b": 5.981, "c": 4.162, "beta": 104.34}, "sites": [["Pb", "4i", 0.3348, 0, 0.3344], ["Hg", "2a", 0, 0, 0], ["S", "2b", 0, 0.5, 0], ["S", "4i", 0.1546, 0, 0.7298]], "relaxed_in": "r²SCAN+rVV10", "starting_structure": "a calculated one from the Alexandria database"}, "values": {"filled_shells": {"Pb 6s": {"electrons_per_atom": 1.9, "centre_eV": -7.21, "lower_mark_eV": -9.9, "upper_mark_eV": -1.4}, "Pb 6p": {"electrons_per_atom": 1.5, "centre_eV": null, "lower_mark_eV": null, "upper_mark_eV": -1.5}, "Hg 5d": {"electrons_per_atom": 9.9, "centre_eV": -6.64, "lower_mark_eV": -7.2, "upper_mark_eV": -5.8}, "S 3p": {"electrons_per_atom": 4.8, "centre_eV": -2.51, "lower_mark_eV": -5.9, "upper_mark_eV": -0.8}}, "shares_within_0.3_eV_of_the_valence_band_top_percent": {"S 3p": 72, "Pb 6s": 15, "Pb 6p": 5, "Hg 5d": 4, "the rest": 4}, "shares_within_0.3_eV_of_the_conduction_band_bottom_percent": {"Pb 6p": 37, "S 3p": 12, "Pb 6s": 2, "Hg 5d": 1, "the rest": 48}, "shares_of_the_highest_filled_state_percent": {"S 3p": 72, "Pb 6s": 18, "Pb 6p": 4, "Hg 5d": 3, "the rest": 3}, "shares_of_the_lowest_empty_state_percent": {"Pb 6p": 40, "S 3p": 10, "Pb 6s": 2, "Hg 5d": 1, "the rest": 47}}, "ground_state": {"method": "r²SCAN+rVV10", "program": "our DFT code", "energy_above_hull_meV_per_atom": 50, "magnetic_order": "none"}, "notes_on_the_results": {"notes": ["Part of Pb 6p lies far down, among the s bands, which pull its lower mark down to −12.8 eV, and can pull its centre too, which comes out at −4.48 eV, so neither is given as a value.", "The rest of the states lies in shells that aren't named, such as most elements' outer s, or in no orbital, as between the atoms. At the conduction-band bottom it is so large that the named shells are a poor description. Most metals' empty p shells aren't projected on, so their neighbours' counts and shares take in part of that weight.", "The remaining notes are on the crystal's structure and ground state.", "The crystal's relaxation began in space group C2/c with 12 atoms in the primitive cell, and ended within 0.03 Å of the higher symmetry of space group C2/m."]}, "run_times": {"this_property": ["Our DFT code, r²SCAN+rVV10 single point with density of states (6 atoms, 252 k-points, 1,694-point k-mesh for the density of states): 34 s on 16 vCPUs (Intel Xeon)."]}}